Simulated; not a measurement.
{"formula": "Zr2O(AsO4)2", "space_group": "C2/m", "property": "lattice thermal conductivity", "of": {"temperature_K": 600}, "method": {"name": "the phonons' Boltzmann equation with three-phonon, four-phonon and isotope scattering, and wave-like tunnelling between branches, on forces from r²SCAN", "program": "The DFT code, phono3py 4.13 and FourPhonon 1.3, with our own scripts for the force constants", "known_error": "In our test of r²SCAN near 300 K on 7 crystals with such strongly damped phonons, it was typically a factor of 1.4 from the measured value, and mostly too low."}, "notes": ["The crystal is taken as perfectly ordered, and any mixing of its elements on one kind of site, as in a solid solution, would usually lower the conductivity, and greatly if their masses differ widely.", "The conductivity is a mean over directions, for the perfect lattice as it is at 0 K, whether or not that survives to this temperature.", "The force constants were fitted to the forces in 70 randomly displaced supercells, with Born charges found by perturbation theory with r²SCAN.", "The strongest bonds set the cubic forces' share, which says little of a loosely held atom.", "The carriers' medians are weighted by the heat that each mode carries, and that of the free path needn't be the product of the other two. These medians follow whichever modes still carry the heat, so more scattering can raise them.", "The carriers' speed along a direction is only its part that way, and the figures that name no direction are of the mean.", "Branches are counted from the lowest at each wavevector.", "The phonons' mesh has 210 wavevectors, and a listed mode's share of the heat is that of all its equivalent wavevectors together. The modes nearest Γ also stand for the longer waves that the mesh misses, so their shares, and those of the lowest frequencies, depend on the mesh. The four-phonon rates are sampled at random, so the lifetime and share of a mode that is scattered mostly that way can be far off.", "Tunnelling between branches is in the conductivity, and is left out of the shares of the heat and of the medians.", "An element's sites are numbered in the order in which the structure lists them.", "Wavevectors q are in the reciprocal axes of the conventional cell.", "The remaining notes are on the crystal's structure and ground state.", "The gap in r²SCAN is typically 20 to 30% too narrow, by our tests."], "caution": "Some of these results are doubtful; see the notes after them.", "structure": {"cell": {"a": 14.041, "b": 6.864, "c": 10.437, "beta": 132.33}, "sites": [["Zr", "4i", 0.0447, 0, 0.3599], ["Zr", "4i", 0.1502, 0, 0.0946], ["As", "4i", 0.25, 0, 0.8375], ["As", "4i", 0.373, 0, 0.5437], ["O", "4i", 0.042, 0, 0.1564], ["O", "4i", 0.1115, 0, 0.6247], ["O", "4i", 0.168, 0, 0.9055], ["O", "4i", 0.2446, 0, 0.5265], ["O", "4i", 0.3221, 0, 0.3444], ["O", "8j", 0.0377, 0.3003, 0.3509], ["O", "8j", 0.1608, 0.3019, 0.0969]], "relaxed_in": "r²SCAN", "starting_structure": "a guess, made by putting other elements into another crystal's structure, and relaxing or resizing it with learned potentials"}, "values": {"conductivity_W_per_m_K": 1.8, "conductivity_by_axis_W_per_m_K": {"a": 1.5, "b": 2.6, "c": 1.8}, "principal_conductivities_W_per_m_K": [1.2, 1.8, 2.6], "isotopically_pure_conductivity_W_per_m_K": 1.8, "conductivity_in_100_nm_grains_W_per_m_K": 1.7, "conductivity_by_axis_within_one_100_nm_grain_W_per_m_K": {"a": 1.4, "b": 2.4, "c": 1.6}, "frequency_below_which_heat_is_carried_in_100_nm_grains_cm-1": {"50%": 83, "90%": 369}, "percent_of_heat_by_the_lowest_three_branches_in_100_nm_grains": 45, "lattice_thermal_diffusivity_mm2_per_s": 0.7, "isochoric_heat_capacity_MJ_per_m3_K": 2.61, "heat_carriers": {"median_free_path_nm": 3.8, "median_speed_km_per_s": 2.7, "median_lifetime_ps": 1.2, "percent_of_heat_capacity_that_carries_half_the_heat": 2.0}, "heat_carriers_along_the_best_direction": {"median_speed_km_per_s": 2.3, "median_lifetime_ps": 0.72, "percent_of_heat_capacity_that_carries_half_the_heat": 2.5}, "heat_carriers_along_the_worst_direction": {"median_speed_km_per_s": 1.9, "median_lifetime_ps": 3.0, "percent_of_heat_capacity_that_carries_half_the_heat": 0.38}, "frequency_below_which_heat_is_carried_cm-1": {"50%": 72, "90%": 356}, "percent_of_heat_by_frequency_cm-1": {"0 to 100": 63, "100 to 200": 20, "200 to 300": 5, "300 to 400": 6, "400 to 500": 1, "500 to 600": 1, "over 600": 4}, "percent_of_heat_by_branch": {"1": 18, "2": 25, "3": 7, "4": 4, "5": 2, "6": 2, "7 to 78": 42}, "modes_that_carry_the_most_heat": [{"branch": 2, "at": "q = (0, 1/7, 0)", "equivalent_wavevectors": 2, "frequency_cm-1": 19, "speed_km_per_s": 2.9, "lifetime_ps": 34, "percent_of_heat": 4.2}, {"branch": 2, "at": "q = (0, 0, 1/5)", "equivalent_wavevectors": 2, "frequency_cm-1": 27, "speed_km_per_s": 3.1, "lifetime_ps": 20, "percent_of_heat": 3.7}, {"branch": 3, "at": "q = (1/3, 0, −2/15)", "equivalent_wavevectors": 2, "frequency_cm-1": 40, "speed_km_per_s": 4.9, "lifetime_ps": 6.6, "percent_of_heat": 2.8}, {"branch": 2, "at": "q = (1/3, 1/7, −2/15)", "equivalent_wavevectors": 4, "frequency_cm-1": 37, "speed_km_per_s": 3.7, "lifetime_ps": 6.0, "percent_of_heat": 2.4}, {"branch": 2, "at": "q = (1/3, 0, −1/3)", "equivalent_wavevectors": 2, "frequency_cm-1": 36, "speed_km_per_s": 3.4, "lifetime_ps": 11, "percent_of_heat": 2.2}, {"branch": 2, "at": "q = (1/3, 0, −2/15)", "equivalent_wavevectors": 2, "frequency_cm-1": 25, "speed_km_per_s": 3.1, "lifetime_ps": 9.8, "percent_of_heat": 1.7}, {"branch": 1, "at": "q = (0, 2/7, 1/5)", "equivalent_wavevectors": 4, "frequency_cm-1": 45, "speed_km_per_s": 2.5, "lifetime_ps": 8.9, "percent_of_heat": 1.4}, {"branch": 1, "at": "q = (1/3, 2/7, −1/3)", "equivalent_wavevectors": 4, "frequency_cm-1": 51, "speed_km_per_s": 2.7, "lifetime_ps": 6.4, "percent_of_heat": 1.1}], "heat_capacity_weighted_anharmonic_linewidth_percent_of_frequency": 6.1, "that_linewidth_without_four_phonon_scattering_percent": 3.9, "cubic_forces_at_classical_thermal_displacements_percent_of_harmonic": 21, "four_phonon_percent_of_heat_carrying_phonons_scattering": 36, "tunnelling_percent_of_conductivity": 39}, "ground_state": {"method": "r²SCAN", "program": "dft", "energy_above_hull_meV_per_atom": 0, "magnetic_order": "none"}, "notes_on_the_results": {"notes": ["The direction of the lowest principal value lies 3° from the normal to b and c.", "The conductivity would be 62% higher without four-phonon scattering, and 1% lower in the relaxation-time approximation.", "Our own correction for the longest sound waves, which phono3py's mesh samples poorly, gives 7% of the conductivity.", "The grains' walls are taken to scatter every phonon. The conductivity in grains includes 0.71 W/(m K) of tunnelling, which was calculated again with the walls' scattering added to the modes' widths. The values by axis within one grain include tunnelling.", "Tunnelling isn't calculated again for the mean values without four-phonon scattering and with one isotope of each element, but is held at 0.71 W/(m K).", "By the fitted force constants, the lowest optical mode at Γ is 48 cm⁻¹, with 60% of its kinetic energy on O (32% on O7 and 15% on O3), 28% on Zr (20% on Zr2) and 12% on As; and the lowest mode of the waves that double the cell, at q = (0, 0, 1/2), is 42 cm⁻¹, moving the atoms mostly along b, with 36% of its kinetic energy on Zr (32% on Zr1), 34% on O (12% on O6) and 30% on As (23% on As2). A mode can be low because its atoms are heavy, so these shares needn't show which atom is held most loosely.", "At 600 K its phonons are strongly damped. Heat then also shifts their frequencies, which is left out, and can change the value by a third or more.", "A separate calculation of its harmonic spectrum, by frozen waves, found no imaginary mode at its own wavevectors.", "The remaining notes are on the crystal's structure and ground state.", "Learned potentials relaxed some other structures of this formula and put them higher, and DFT didn't calculate them, so one may still be lower."]}, "run_times": {"this_property": ["Drawing of randomly displaced supercells: 3 s on 4 vCPUs (AMD EPYC).", "r²SCAN single point, 74 runs: from 6 s (104 atoms, 2 k-points) to 25 s (130 atoms, 6 k-points) on 16 vCPUs, summing to 15 min.", "r²SCAN DFPT permittivity and Born charges with their ground state (26 atoms, 36 k-points, further k-points of its own for the field's response): 26 s on 16 vCPUs (AMD EPYC).", "phono3py and FourPhonon, phonon Boltzmann transport with three-phonon scattering and randomly sampled four-phonon processes, after a fit of force constants to given forces (26 atoms, 210 three-phonon q-points): 6.4 min on 16 vCPUs (Intel Xeon).", "Together these used 6.0 vCPU-hours."]}}